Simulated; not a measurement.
{"formula": "NaAu2Ga4", "space_group": "Pnma", "property": "plasma frequency and Fermi velocity", "method": {"name": "r²SCAN", "program": "The DFT code and BoltzTraP2 26.3.1", "known_error": "In our tests on 28 metals, its plasma frequencies missed the measured ones by 13% in the median and were mostly too high, most of all in the magnets Fe and FeSn, at 1.7 and 2.6 times the measured."}, "notes": ["BoltzTraP2 interpolated the bands from 1254 irreducible k-points. The sums over the Fermi surface are at 300 K, without spin–orbit coupling. The plasma frequency is Drude's, unscreened. All electrons are taken to have one mean free path λ, which isn't calculated. Correlations that make electrons heavier are left out."], "values": {"plasma_frequency_eV": 4.17, "rms_fermi_velocity_1e5_m_per_s": 7.22, "resistivity_times_mean_free_path_1e-16_ohm_m2": 21.5, "lowest_plasma_frequency_eV": 3.35, "highest_plasma_frequency_eV": 5.19, "resistivity_times_mean_free_path_along_best_axis_1e-16_ohm_m2": 14.4, "resistivity_times_mean_free_path_along_worst_axis_1e-16_ohm_m2": 32.1}, "structure": {"cell": {"a": 16.685, "b": 4.319, "c": 7.41}, "sites": [["Na", "4c", 0.1245, 0.25, 0.2499], ["Au", "4c", 0.0248, 0.25, 0.7408], ["Au", "4c", 0.2803, 0.25, 1.0079], ["Ga", "4c", 0.1854, 0.25, 0.7021], ["Ga", "4c", 0.3025, 0.25, 0.4326], ["Ga", "4c", 0.437, 0.25, 0.0539], ["Ga", "4c", 0.4523, 0.25, 0.4449]], "relaxed_in": "r²SCAN", "starting_structure": "a measured one from the Crystallography Open Database"}, "ground_state": {"method": "r²SCAN", "program": "dft", "energy_above_hull_meV_per_atom": 0, "magnetic_order": "none"}, "notes_on_the_results": {"notes": ["The plasma frequency is 5.19 eV along b, 3.74 along a and 3.35 along c, with a root mean square of 4.17. On their own k-mesh, these sums have 0.24 states per eV and atom at the Fermi level.", "The resistivity times λ is 14.4 × 10⁻¹⁶ Ω m² along b, 25.8 along a and 32.1 along c, with a harmonic mean of 21.5."]}, "run_times": {"this_property": ["r²SCAN single point with band energies, 10 runs (28 atoms, 100 k-points): from 29 s (bands at 36 k-points) to 3.6 min (bands at 320 k-points) on 16 vCPUs, summing to 17 min.", "BoltzTraP2, band interpolation and Boltzmann transport, 5 runs (28 atoms): from 3 s (13 bands, 36 irreducible k-points) to 12 s (14 bands, 1,254 irreducible k-points) on 4 vCPUs (Intel Xeon), summing to 31 s.", "Together these used 4.6 vCPU-hours."]}}